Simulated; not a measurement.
{"formula": "Ga2AsP", "space_group": "R3m", "property": "doping limits", "method": {"name": "r²SCAN supercells of the charged native defects, at one k-point, corrected for their size, and set against HSE06's band edges", "program": "VASP 6.6.1, with our DFT code for the band edges and the permittivity, and pydefect 0.10.1 for the correction", "known_error": "Where two crystals' limits differed by 0.75 eV or more, the one with the lower value had reached the higher measured carrier density in 26 of 26 p-type pairs, mostly against three oxides, and 36 of 47 n-type ones, and in wide gaps the limits can be too hopeful by 0.7 eV or more."}, "notes": ["The limits are from vacancies of Ga, As and P; interstitial Ga, As and P; the antisites P on Ga, As on Ga, Ga on P and Ga on As. Net charges are in brackets, with any spin. With its electrons paired, each is taken at its usual charges, or, if it has none, at growing charges of both signs, up to one that is too great for it, and beyond 4 only as far as its ions' full charges lead. Unpaired electrons are tried where one of those states has a level for them. A listed state needn't be the defect's stable one anywhere in the gap, and at a high charge may include carriers that the host traps beside it. The supercell has 48 atoms, and its images lie 10.4 Å apart. There, at one mean-value k-point, away from Γ, VASP relaxed 82 defect structures with PBEsol, and then, with r²SCAN, each defect's best at each charge that it held. A relaxation stops, often at its first step in the second functional, once it is predicted to gain under 4 meV more in the first or 8 meV in the second, and that gain is counted. One that runs out of steps may have up to 50 meV left. The size correction (after Kumagai and Oba) uses a static permittivity of 12.3 to 12.4 by axis.", "A limit is the Fermi level at which the first of these native defects costs nothing, and says nothing of whether a dopant dissolves or is shallow.", "The remaining notes are on the crystal's structure and ground state.", "The gap in r²SCAN is typically 20 to 30% too narrow, by our tests."], "caution": "The crystal's structure or ground state is in some doubt; see the notes after the results.", "values": {"host_band_gap_eV": 1.85, "p_type_limit_above_valence_band_eV": -0.8, "n_type_limit_below_conduction_band_eV": 0.01, "growth_for_these_limits": "the best for each doping"}, "structure": {"cell": {"a": 3.93, "c": 19.261}, "sites": [["Ga", "3a", 0, 0, 0], ["Ga", "3a", 0, 0, 0.4952], ["As", "3a", 0, 0, 0.6224], ["P", "3a", 0, 0, 0.1226]], "relaxed_in": "r²SCAN", "starting_structure": "a calculated one from the Materials Project"}, "ground_state": {"method": "r²SCAN", "program": "our DFT code", "energy_above_hull_meV_per_atom": 10, "magnetic_order": "none"}, "notes_on_the_results": {"notes": ["Aligned by the mean electrostatic potential, HSE06's valence-band top lies 0.20 eV below r²SCAN's, and its conduction-band bottom 0.21 eV above r²SCAN's, whose gap is 1.45 eV with the supercell's settings. The chemical potentials are bounded by the crystal's competing phases, calculated in our DFT code with r²SCAN at 0 K. Any lower form of its own formula is ignored. These energies put the crystal 10 meV per atom above its competing phases of other formulas, which is within the functional's error, so it is taken as level with them, which narrows the chemical potentials' range or fixes them.", "p-type limit: −0.80 eV, counted from the valence-band top into the gap, and so inside the band. Only with the Fermi level there would interstitial Ga (3+) and As on Ga (2+) cost nothing. This is with chemical potentials, counted from the elements at 0 K, of −0.28 eV for Ga, −0.63 eV for As and −0.78 eV for P, in equilibrium with solid GaAs from the Materials Project and solid GaP from the Materials Project.", "In that growth, with the Fermi level at the valence-band top, the formation energies, in the order in which the donors would pin it, are 2.40 eV for interstitial Ga (3+), 1.60 eV for As on Ga (2+), 2.54 eV for the As vacancy (3+), 1.79 eV for P on Ga (2+), 2.49 eV for interstitial Ga (2+, spin 1/2), 2.59 eV for the As vacancy (2+, spin 1/2), 4.36 eV for interstitial As (3+), 4.76 eV for interstitial P (3+), 4.40 eV for interstitial As (2+, spin 1/2), 2.20 eV for As on Ga (+, spin 1/2), 2.24 eV for the P vacancy (+), 2.28 eV for the As vacancy (+), 4.68 eV for interstitial P (2+, spin 1/2), 2.55 eV for interstitial Ga (+), 2.65 eV for P on Ga (+, spin 1/2), 3.65 eV for interstitial As (+) and 3.67 eV for interstitial P (+). Where a defect costs more at a greater charge, by these energies it never takes that charge with the Fermi level in the gap. Interstitial Ga (3+) has 1 P at 2.42 Å, 3 As at 2.46 Å and 3 Ga at 2.89 to 2.93 Å.", "n-type limit: 0.01 eV, counted from the conduction-band bottom into the gap. With the Fermi level there, the Ga vacancy (3−) and Ga on P (2−) cost nothing. By HSE06's edges that is too near the edge to tell whether n-type doping is hindered. This is with chemical potentials, counted from the elements at 0 K, of −0.42 eV for Ga, −0.49 eV for As and −0.63 eV for P, in equilibrium with solid GaAs from the Materials Project and solid GaP from the Materials Project.", "In that growth, with the Fermi level at the conduction-band bottom, the formation energies, in the order in which the acceptors would pin it, are −0.03 eV for the Ga vacancy (3−), −0.02 eV for Ga on P (2−), 0.25 eV for the P vacancy (3−), 0.35 eV for Ga on As (2−), 1.12 eV for the P vacancy (4−, spin 1/2), 1.78 eV for the As vacancy (4−, spin 1/2), 1.36 eV for the As vacancy (3−), 0.94 eV for the Ga vacancy (2−, spin 1/2), 1.09 eV for the P vacancy (2−, spin 1/2), 1.47 eV for the As vacancy (2−, spin 1/2), 0.82 eV for Ga on P (−, spin 1/2), 1.17 eV for Ga on As (−, spin 1/2), 5.16 eV for interstitial P (3−), 5.35 eV for interstitial As (3−), 1.84 eV for the P vacancy (−), 2.02 eV for the As vacancy (−), 4.75 eV for interstitial As (2−, spin 1/2), 3.35 eV for interstitial P (−) and 3.52 eV for interstitial As (−). Where a defect costs more at a greater charge, by these energies it never takes that charge with the Fermi level in the gap. Around the Ga vacancy (3−), its nearest P (at first 2.36 Å away) moves about 0.15 Å inwards, and its 3 nearest As (at first 2.42 Å away) move about 0.3 Å inwards.", "The P vacancy (3+) and the P vacancy (2+) are left out, since each doesn't hold that charge here, and takes electrons from the valence band or from distant atoms. Interstitial P (2−) is left out, since it doesn't hold that charge here, and gives electrons to the conduction band or to distant atoms. Whether a defect holds a charge was tested only in PBEsol or r²SCAN, so a state that is left out might be held with the Fermi level between r²SCAN's band edge and HSE06's. Both limits lie beyond r²SCAN's own band edges, so such a state could pin the Fermi level sooner. A hole or an electron in a wide orbital that is made of a band's own states is taken to move with that band's edge from r²SCAN to HSE06. The formation energies above include that change, which is 0.21 eV for the P vacancy (4−, spin 1/2), 0.20 eV for the Ga vacancy (2−, spin 1/2) and 0.21 eV for interstitial As (2−, spin 1/2). Far inside a band, a charge state that wasn't calculated can form first. So may one that the defect doesn't hold at the band's edge. Such a limit can therefore be too hopeful, by up to about 1 eV.", "The remaining notes are on the crystal's structure and ground state.", "Another structure of this formula, one from Alexandria in space group I-42d, lies 6 meV per atom below the crystal."]}, "run_times": {"this_property": ["Our DFT code, r²SCAN single point (4 atoms, 108 k-points): 2 s on 4 vCPUs (AMD EPYC 9R45).", "Our DFT code, HSE06 single point with band energies (4 atoms, 196 k-points, bands at 1 k-point): 16 s on 16 vCPUs (AMD EPYC).", "Our DFT code, r²SCAN single point with band energies (4 atoms, 256 k-points, bands at 4 k-points): 5 s on 4 vCPUs (Intel Xeon 6975P-C).", "Our DFT code, r²SCAN DFPT Γ-point phonons, permittivity and Born charges with their ground state (4 atoms, 256 k-points, 864-point k-mesh for the density and further k-points of its own for the field's response): 1.8 min on 4 vCPUs (AMD EPYC).", "pydefect, finite-size charge corrections, 118 runs: 1 to 3 s each on 4 vCPUs (AMD EPYC), summing to 4.1 min.", "Its runs, timed or not, include those on the perfect crystal, and any on an element, but not those behind its hull of competing phases."]}}